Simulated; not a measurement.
{"formula": "Sc", "space_group": "P6_3/mmc", "property": "the elastic constants, and the bulk, shear and Young's moduli, in HSE06+D3", "method": {"name": "small strains in HSE06, starting from the crystal as relaxed in HSE06+D3", "program": "dft", "run_in": "HSE06+D3", "in_general": "The crystal is relaxed in HSE06, with D3 dispersion if its ground state is in HSE06+D3 or has layers, chains or molecules, and strained slightly along each independent direction, in its magnetic order. Each cell's atoms are relaxed on a coarse k-mesh, and r²SCAN's change of stress on a fine one corrects for that, except in magnetic, correlated or nearly gapless insulators. The moduli are Hill's means at 0 K. The DFT code relaxes the crystal and each strained cell's atoms, and gives the stresses. Our own scripts combine them and fit the constants."}, "caution": "Some of these results are doubtful; see the notes after them.", "structure": {"cell": {"a": 3.228, "c": 5.229}, "sites": [["Sc", "2c", "1/3", "2/3", 0.25]], "relaxed_in": "HSE06+D3", "starting_structure": "a measured one from the Crystallography Open Database"}, "values": {"bulk_modulus_in_HSE06+D3_in_GPa": 64, "shear_modulus_in_HSE06+D3_in_GPa": 46, "Young's_modulus_in_HSE06+D3_in_GPa": 111}, "notes_on_the_results": {"notes": ["The DFT code strained the relaxed crystal in HSE06+D3. Its largest moment is 0.46 μB. Its stresses are corrected for a coarse k-mesh by runs of r²SCAN+rVV10. r²SCAN has next to no gap there, so that correction is rough. HSE06 is poor for d metals. In a magnetic alloy or element, HSE06+D3 has several states of the d orbitals, and one of lower symmetry may lie below this one. In our tests in HSE06 one did in four of eight such metals, by 0.04 to 0.21 eV per atom.", "Elastic constants in GPa (atoms relaxed under strains of about 2%, x along a and y in the plane of a and b): C₁₁ = 126, C₁₂ = 49.7, C₁₃ = 17.8, C₃₃ = 156, C₄₄ = 44.0.", "A polycrystal, by Hill's mean: bulk modulus 64.4 GPa, shear modulus 45.7 GPa, Young's modulus 111 GPa, Poisson's ratio 0.21.", "With 1,764 k-points on the coarse mesh in place of 1,152, the bulk and shear moduli are 64.3 and 45.7 GPa, and single strains' stiffnesses move by up to 1%.", "Held at the hybrid's lattice and not its own, and with its atoms relaxed, r²SCAN+rVV10 gives a bulk modulus of 67.5 GPa and a shear modulus of 40.2 GPa."], "on_the_method": {"caveats": ["The DFT code strained the relaxed crystal in HSE06+D3. Its largest moment is 0.46 μB. Its stresses are corrected for a coarse k-mesh by runs of r²SCAN+rVV10.", "With 1,764 k-points on the coarse mesh in place of 1,152, the bulk and shear moduli are 64.3 and 45.7 GPa, and single strains' stiffnesses move by up to 1%.", "r²SCAN has next to no gap there, so that correction is rough. HSE06 is poor for d metals. In a magnetic alloy or element, HSE06+D3 has several states of the d orbitals, and one of lower symmetry may lie below this one. In our tests in HSE06 one did in four of eight such metals, by 0.04 to 0.21 eV per atom."]}}, "run_times": {"this_calculation": ["r²SCAN+rVV10 relaxation in a fixed cell for the elastic constants, 5 runs (2 atoms, 10,000 k-points, spin-polarised): from 21 s (1 step) to 3.8 min (3 steps) on 16 vCPUs, summing to 7.4 min.", "HSE06+D3 relaxation in a fixed cell for the elastic constants, 5 runs (2 atoms, 1,152 k-points, spin-polarised): from 2.7 min (1 step) to 14 min (2 steps) on 16 vCPUs, summing to 30 min.", "r²SCAN+rVV10 single point for the elastic constants, 12 runs (2 atoms, spin-polarised): from 7 s (1,152 k-points) to 46 s (10,000 k-points) on 4 vCPUs, summing to 4.9 min.", "r²SCAN+rVV10 single point for the elastic constants, 2 runs (2 atoms, 10,000 k-points, spin-polarised): 23 to 32 s each on 16 vCPUs (AMD EPYC).", "HSE06+D3 single point for the elastic constants, 4 runs (2 atoms, 1,764 k-points, spin-polarised): 2.3 to 24 min each on 16 vCPUs, summing to 40 min.", "Together these used 21 vCPU-hours."]}}